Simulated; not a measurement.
{"formula": "LaPd4Au2", "space_group": "I4/mmm", "property": "electric field gradients and quadrupole couplings", "method": {"name": "r²SCAN", "program": "our DFT code", "known_error": "These runs use's own PAW data, which differ from the ground state's."}, "notes": ["The gradients are for atoms at rest. Vzz is the tensor's principal value of largest size. A coupling is the size of eQVzz/h, for the isotope's tabulated quadrupole moment Q (Stone, IAEA, INDC(NDS)-0833, 2021).", "Spin–orbit coupling is left out, which can move the gradients at and beside Au. In our tests it moved some heavy elements' by next to nothing, and Bi's in Bi₂Se₃ by over half."], "caution": "Some of these results are doubtful; see the notes after them.", "values": {"sites": {"La": {"Vzz_1e21_V_per_m2": -1.69, "asymmetry": 0.0, "isotope": "139La", "quadrupole_coupling_size_MHz": 8.41, "highest_NQR_line_MHz": 1.8}, "Pd": {"Vzz_1e21_V_per_m2": 10.2, "asymmetry": 0.37, "isotope": "105Pd", "quadrupole_coupling_size_MHz": 163, "highest_NQR_line_MHz": 47.8}, "Au": {"Vzz_1e21_V_per_m2": -7.84, "asymmetry": 0.0, "Vzz_axis": "along c (towards a neighbouring Au)", "isotope": "197Au", "quadrupole_coupling_size_MHz": 104, "highest_NQR_line_MHz": 51.8}}}, "structure": {"cell": {"a": 6.823, "c": 5.493}, "sites": [["La", "2a", 0, 0, 0], ["Pd", "8h", 0.2994, 0.2994, 0], ["Au", "4d", 0, 0.5, 0.25]], "relaxed_in": "r²SCAN", "starting_structure": "a calculated one from the Alexandria database"}, "ground_state": {"method": "r²SCAN", "program": "our DFT code", "energy_above_hull_meV_per_atom": 20, "magnetic_order": "none"}, "notes_on_the_results": {"notes": ["By Löwdin's projections in our DFT code, Au's d orbitals hold 9.68 electrons, and dxy + dx²−y² − (dxz + dyz)/2 − dz² is +0.01, with z along the axis of Vzz. These counts move charge from anions to cations, so they compare only between sites with like neighbours, and to about 0.03 electron. A positive imbalance makes Vzz more positive, but uneven p orbitals, which aren't counted, often outweigh it.", "The gradient at Pd is what is left of large parts that cancel. In our repeats of gradients over 0.3 × 10²¹ V/m² that passed our other checks, our DFT code's and VASP's sizes differed by over a quarter at 3 of 36 sites of Pd.", "The gradient at Au is less sure than the known error says. Those of linear gold(I) were 11 to 38% too small, and those of square-planar gold(III) up to 1.9 mm/s off, most of all where the measured one is near zero.", "At La and Pd, a coarser mesh of k-points may change the gradient by up to a quarter, or by 0.04 × 10²¹ V/m² where it is small."]}, "run_times": {"this_property": ["Our DFT code, r²SCAN single point with electric field gradients (7 atoms, 15×15×15 k-mesh): 68 s on 4 vCPUs (Intel Xeon).", "Our DFT code, r²SCAN single point with electric field gradients on a coarser k-mesh as a check (7 atoms, 1,536 k-points): 47 s on 4 vCPUs (Intel Xeon).", "Our DFT code, r²SCAN single point (7 atoms, 9×9×9 k-mesh): 20 s on 4 vCPUs (AMD EPYC).", "Together these used 9.0 vCPU-minutes."]}}